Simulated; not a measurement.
{"material": "amorphous As₄₇Se₅₃", "family": "infrared chalcogenide glasses", "design": {"base": "Se", "second": "As", "second_percent": 47, "third": null, "third_percent": 0, "fourth": null, "fourth_percent": 0}, "nominal_atomic_percent": {"As": 47.0, "Se": 53.0}, "method": "A learned potential (a NEP) cooled 6 melts of about 100 atoms (starting temperature 1200 K) at 0.7 K/ps, under 0.3 GPa, and another, PET-MAD, annealed them. r²SCAN+rVV10 then relaxed each glass's atoms and volume at 0 K. The melts were cooled under a load, which was chosen to bring six trial glasses near their measured densities. So fast a quench leaves more disorder than a real glass has, and the composition may really crystallise or unmix. VASP then calculated the cells in r²SCAN+rVV10 at one k-point, without spin. A learned potential proposes how the ions follow a strain or a field, and directions in which it slides are pinned. That can leave one cell's modulus a fifth too high. The moduli are Voigt's averages, an upper bound. Neighbours are counted within 0.4 Å of the sum of their covalent radii but not across four-membered rings, and their means are over the atoms. The mean bond length averages each kind of bond's median. The formation energy is from the elements' crystals and molecules, with no correction. The electrons' responses are plain r²SCAN's. The spectrum is of independent electrons on a finer mesh, with the empty bands raised by HSE06's shift. Tauc's line is fitted where α is 100,000 to 400,000 per cm. The index is at 1550 nm, from that spectrum alone. The index leaves out the defects' absorption, below the Tauc gap or under 0.25 eV in r²SCAN. A nearly gapless cell's index can be a fifth from the others'.", "check_against_measurements": {"summary": "Against measurements on chalcogenide films and glasses, this method's mean error, and its root-mean-square error in a change, were: density 3% low and 4% (32 cases, and 1 with no value); Young's modulus 14% low and 20% (32 cases); index 7% high and 11% (18 cases); dielectric constant κ 4% high and 24% (8 cases, and 2 with no value); Tauc gap 22% low and 29% (27 cases). Over amorphous materials of all sorts, they were 1% high and 2% for 50 bond lengths, and 1% high and 13% for 53 coordination numbers. Between like materials the Tauc gap did no better than predicting no change. There were too few cases to judge dielectric constant κ. No formation energy or thermal conductivity was compared.", "properties": {"density": {"bar": "met", "least_change_taken_as_resolved": "10%"}, "Young's modulus": {"bar": "missed, with an error in a change of 20%, against a bar of 13% and 44% for predicting no change", "least_change_taken_as_resolved": "22%"}, "refractive index": {"bar": "missed, with an error in a change of 11%, against a bar of 3.5% and 22% for predicting no change", "least_change_taken_as_resolved": "13%"}, "mean bond length": {"bar": "missed, with an error in a change of 2.7% among films, against a bar of 2% and 22% for predicting no change", "least_change_taken_as_resolved": "4%"}, "mean coordination number": {"bar": "missed, with an error in a change of 13% (15% among films), against a bar of 10% and 69% for predicting no change", "least_change_taken_as_resolved": "17%"}}, "failed": {"Tauc gap, between like materials": "an error in a change of 29%, against a bar of 9% and 24% for predicting no change"}}, "remarks": ["Tauc's line is fitted to the cells' mean r²SCAN spectrum of independent electrons, raised by that much, where α is 100,000 to 400,000 cm⁻¹."], "density_g_per_cm3": {"mean": 4.409, "standard_error": 0.037, "cells": 6}, "youngs_modulus_gpa": {"mean": 14.745, "standard_error": 0.929, "cells": 6}, "refractive_index": {"mean": 2.887, "standard_error": 0.046, "cells": 4}, "static_dielectric_constant": {"mean": 10.941, "standard_error": 0.804, "cells": 4}, "tauc_gap_ev": {"mean": 1.51, "standard_error": 0.052, "cells": 4}, "mean_coordination": {"mean": 2.467, "standard_error": 0.003, "cells": 6}, "mean_bond_length_angstrom": {"mean": 2.435, "standard_error": 0.001, "cells": 6}, "formation_energy_ev_per_atom": {"mean": -0.024, "standard_error": 0.002, "cells": 6}, "neighbours": {"As": {"As": {"number": 0.752, "median_distance_angstrom": 2.501}, "Se": {"number": 2.241, "median_distance_angstrom": 2.424}}, "Se": {"As": {"number": 1.987, "median_distance_angstrom": 2.424}}}, "spectrum": {"note": "Near and below the gap it includes the defect states that so fast a quench leaves.", "photon_energy_ev": [0.5, 1.0, 1.5, 2.0, 2.5, 3.0, 3.5, 4.0, 4.5], "epsilon_2": [0.0, 0.011, 0.302, 1.924, 5.133, 7.778, 9.433, 10.089, 10.178]}, "notes_on_the_results": {"remarks": ["HSE06's highest filled and lowest empty levels at Γ, which may be a defect's, lie 1.67, 1.79, 1.13, 1.63 eV apart in the cells. It puts the six levels on each side of the gap 0.49 eV further apart, on average, than r²SCAN does.", "The cells' own indices are 2.835, 2.803, 3.009, 2.896, and those cells' mean density is 4.378 g/cm³."]}, "run_times": ["melt and quench on a learned NEP in LAMMPS, and an anneal on PET-MAD-S 1.6, 6 runs (98 to 102 atoms): 699 to 1,343 s each on 4 vCPUs (AMD EPYC, Intel Xeon).", "r²SCAN+rVV10 relaxation in VASP, 6 runs (98 to 102 atoms): 625 to 914 s each on 16 vCPUs (AMD EPYC, Intel Xeon).", "r²SCAN response to a field in VASP, 4 runs (98 to 102 atoms): 1,065 to 1,779 s each on 16 vCPUs (AMD EPYC, Intel Xeon).", "r²SCAN+rVV10 force constants in VASP, 4 runs (98 to 102 atoms): 441 to 704 s each on 16 vCPUs (AMD EPYC).", "r²SCAN+rVV10 elastic constants in VASP, 6 runs (98 to 102 atoms): 592 to 1,325 s each on 16 vCPUs (AMD EPYC, Intel Xeon).", "HSE06 levels in VASP, 4 runs (98 to 102 atoms): 174 to 189 s each on 16 vCPUs (AMD EPYC, Intel Xeon).", "r²SCAN optical spectrum in VASP, 4 runs (98 to 102 atoms): 357 to 457 s each on 16 vCPUs (Intel Xeon)."]}